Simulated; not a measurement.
{"formula": "Ca2Zn4Ga3Al", "space_group": "P-4m2", "property": "electric field gradients and quadrupole couplings", "method": {"name": "r²SCAN", "program": "dft", "known_error": "In our tests on 74 crystals, 83 quadrupole couplings of various elements lay typically 10% from the measured ones, and within 25% four times in five, though small ones can be far off."}, "notes": ["The gradients are for atoms at rest. Vzz is the tensor's principal value of largest size. A coupling is the size of eQVzz/h, for the isotope's tabulated quadrupole moment Q (Stone, IAEA, INDC(NDS)-0833, 2021). A site's number counts its element's sites in the structure's order."], "values": {"sites": {"Ca": {"Vzz_1e21_V_per_m2": 1.22, "asymmetry": 0.26, "isotope": "43Ca", "quadrupole_coupling_size_MHz": 1.2, "highest_NQR_line_MHz": 0.256}, "Zn1": {"Vzz_1e21_V_per_m2": -1.88, "asymmetry": 0.0, "isotope": "67Zn", "quadrupole_coupling_size_MHz": 5.56, "highest_NQR_line_MHz": 1.67}, "Zn2": {"Vzz_1e21_V_per_m2": -1.87, "asymmetry": 0.0, "isotope": "67Zn", "quadrupole_coupling_size_MHz": 5.51, "highest_NQR_line_MHz": 1.65}, "Zn3": {"Vzz_1e21_V_per_m2": -2.24, "asymmetry": 0.32, "isotope": "67Zn", "quadrupole_coupling_size_MHz": 6.6, "highest_NQR_line_MHz": 1.94}, "Ga1": {"Vzz_1e21_V_per_m2": -2.6, "asymmetry": 0.0, "isotope": "69Ga", "quadrupole_coupling_size_MHz": 10.8, "highest_NQR_line_MHz": 5.38}, "Ga2": {"Vzz_1e21_V_per_m2": -1.91, "asymmetry": 0.12, "isotope": "69Ga", "quadrupole_coupling_size_MHz": 7.9, "highest_NQR_line_MHz": 3.96}, "Al": {"Vzz_1e21_V_per_m2": -1.69, "asymmetry": 0.0, "Vzz_axis": "along c", "isotope": "27Al", "quadrupole_coupling_size_MHz": 5.99, "highest_NQR_line_MHz": 1.8}}}, "structure": {"cell": {"a": 4.127, "c": 11.018}, "sites": [["Ca", "2g", 0, 0.5, 0.2455], ["Zn", "1a", 0, 0, 0], ["Zn", "1b", 0.5, 0.5, 0], ["Zn", "2g", 0, 0.5, 0.6406], ["Ga", "1c", 0.5, 0.5, 0.5], ["Ga", "2g", 0, 0.5, 0.8641], ["Al", "1d", 0, 0, 0.5]], "relaxed_in": "r²SCAN", "starting_structure": "a calculated one from the Alexandria database"}, "ground_state": {"method": "r²SCAN", "program": "dft", "energy_above_hull_meV_per_atom": 15, "magnetic_order": "none"}, "notes_on_the_results": {"notes": ["By Löwdin's projections, Al's p orbital along the axis of Vzz holds 1.06 electrons, and the two across it 0.77 each on average. These counts move charge from anions to cations, so they compare only between sites with like neighbours, and to about 0.03 electron. In our tests such counts followed large changes of a gradient, but not always those of about 10%.", "At Ca, Zn1, Zn2, Zn3, Ga1 and Ga2, a coarser mesh of k-points may change the gradient by up to a quarter, or by 0.04 × 10²¹ V/m² where it is small."]}, "run_times": {"this_property": ["r²SCAN single point with electric field gradients (10 atoms, 2,000 k-points): 21 s on 16 vCPUs (AMD EPYC).", "r²SCAN single point with electric field gradients (10 atoms, 968 k-points): 39 s on 4 vCPUs (AMD EPYC).", "r²SCAN single point (10 atoms, 432 k-points): 33 s on 4 vCPUs (AMD EPYC).", "Together these used 10 vCPU-minutes."]}}